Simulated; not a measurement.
{"material": "amorphous BeO on monolayer WS₂", "family": "amorphous insulators on monolayer channels", "design": {"channel": "WS2", "host": "Be", "guest": null, "share": 0.5, "nitrogen": 0}, "what": "one periodic stack of amorphous BeO and monolayer WS₂, with two interfaces", "formula": "Be84W12H8O88S24", "method": "A stack is periodic, with one perfect trigonal prismatic sheet of 12 formula units between the two faces of a film of the insulator. The film was melted and quenched alone by the learned potential PET-MAD, with every mass set to 25 u, and four hydrogens on each face, which extra anions balance (two H₂O in an oxide). Restraints kept it within 21 Å, the anions apart, and each hydrogen on an anion near its face. That potential, with D3's dispersion, laid the sheet on the film and set the stack's height. Then r²SCAN+rVV10 relaxed its atoms for up to about eight steps at Γ, and r²SCAN at one other k-point lined up the sheet and the film's middle by the potentials at their atoms. The insulator's edges are medians over 6 cells of the glass alone, which PET-MAD quenched and r²SCAN relaxed. They are from PBE0 with 1/ε∞ of exact exchange, in one snapshot of PET-MAD's zero-point and 300 K vibrations. The sheet is cut from the 2H crystal, as r²SCAN+rVV10 relaxes that. Its edges are the free sheet's in HSE06, each moved as spin–orbit coupling moves r²SCAN's. The code is our DFT code, but for the crystal, the spin–orbit shifts and the glass's ε∞, which are VASP's.", "check_against_measurements": {"summary": "This method failed its check, against 20 barriers for holes by photoemission on MoS₂ and WS₂ of one or more layers. A change of insulator was 1.31 eV off (root mean square), where 0.5 was allowed and predicting no change gives 1.28. The values were 1.0 eV off, and the worst, one each of TiO₂ and ZnO, 2.5 eV. Three changes of channel on silica were 0.95 eV off, against 0.57. Six conduction edges by internal photoemission were from 0.4 eV too low to 1.4 eV too high. These figures are from before hydrogen was tethered to the anions in the melt. The channel's gap, which the barrier for electrons subtracts, is unchecked, as are the density, the permittivity and the bonds.", "properties": {}}, "caveats": ["The barriers rest on the dipoles of the film's faces, which the potential and the assumed amount of hydrogen set, and the standard errors leave that out. The potential feels no long-range field, and nothing keeps a film unpolarised. So a stack's barriers are for the film's middle, between faces whose own can differ by 2 eV. An insulator that is grown on a sheet may meet it quite differently, and its screening of the sheet's gap isn't included.", "A stack has a gap if r²SCAN gives it over 0.3 eV at its one k-point. The others are averaged in, and the mean is unsound if they are the majority.", "By our own rule, a cell is partly crystallised if its cations' strongest Bragg peak is over half a perfect crystal's. Glassy ones have 0.15 to 0.4 of it, and some lie between.", "The hybrid's gaps of these glasses can miss those of real films by about 2 eV either way. Silica's is 9.9 eV against a measured 8.9 (Afanas'ev and Stesmans, 2000).", "The quick quench leaves defects in some films, such as molecules of water, or silicon with under four anions."], "this_stack": {"electron_barrier_ev": 4.058, "hole_barrier_ev": 2.187, "r2scan_gap_at_one_k_point_ev": 2.153}, "mean_of_all_stacks": {"electron_barrier_ev": 3.694, "hole_barrier_ev": 2.551, "percent_with_a_gap": 100.0}, "partly_crystallised": false, "strongest_bragg_peak_of_the_cations": 0.159, "closest_pair_across_without_hydrogen": {"atoms": "S–O", "angstrom": 2.79}, "hydrogens_on_no_anion": 0, "oxygens_with_two_or_more_hydrogens": 0, "quench_ps": 15.0, "structure_from_learned_potential": {"lattice_angstrom": [[10.97, 0.0, 0.0], [-5.485, 9.5, 0.0], [0.0, 0.0, 24.613]], "sites_fractional": [["W", 0.1884, 0.678, 0.0542], ["S", 0.8566, 0.3467, 0.9899], ["S", 0.8541, 0.3428, 0.1172], ["W", 0.3549, 0.0111, 0.0536], ["S", 0.0217, 0.6781, 0.9909], ["S", 0.0219, 0.6778, 0.1184], ["W", 0.1888, 0.178, 0.0537], ["S", 0.8573, 0.8441, 0.9918], ["S", 0.8548, 0.8463, 0.1175], ["W", 0.355, 0.5115, 0.0539], ["S", 0.0236, 0.1795, 0.9898], ["S", 0.0218, 0.1781, 0.117], ["W", 0.5213, 0.8443, 0.0527], ["S", 0.1889, 0.5122, 0.9903], ["S", 0.1889, 0.5116, 0.1176], ["W", 0.5217, 0.3447, 0.0539], ["S", 0.1876, 0.0105, 0.9904], ["S", 0.1896, 0.0123, 0.1177], ["W", 0.6881, 0.6777, 0.0545], ["S", 0.3554, 0.345, 0.9902], ["S", 0.3552, 0.345, 0.1174], ["W", 0.8573, 0.0127, 0.0527], ["S", 0.522, 0.6773, 0.9901], ["S", 0.5219, 0.6802, 0.1173], ["W", 0.6891, 0.1791, 0.0522], ["S", 0.3539, 0.8442, 0.9898], ["S", 0.3572, 0.8457, 0.1171], ["W", 0.8553, 0.5114, 0.0544], ["S", 0.5207, 0.1782, 0.9898], ["S", 0.5231, 0.1775, 0.1168], ["W", 0.023, 0.8446, 0.0548], ["S", 0.689, 0.512, 0.9909], ["S", 0.688, 0.5114, 0.1178], ["W", 0.0226, 0.3453, 0.0538], ["S", 0.6888, 0.0111, 0.9887], ["S", 0.6902, 0.0125, 0.1134], ["O", 0.9254, 0.6705, 0.7636], ["O", 0.2022, 0.5189, 0.7038], ["Be", 0.7907, 0.8071, 0.4268], ["O", 0.234, 0.6531, 0.439], ["Be", 0.2203, 0.5783, 0.4917], ["O", 0.8795, 0.5799, 0.3171], ["Be", 0.6289, 0.0318, 0.3692], ["Be", 0.5931, 0.026, 0.736], ["O", 0.6701, 0.8973, 0.5841], ["Be", 0.0249, 0.6515, 0.2876], ["Be", 0.0262, 0.1229, 0.6685], ["O", 0.9759, 0.2472, 0.5774], ["O", 0.4741, 0.6627, 0.7154], ["O", 0.4076, 0.0656, 0.6636], ["O", 0.3328, 0.6622, 0.5342], ["O", 0.8226, 0.7868, 0.5676], ["O", 0.2768, 0.0502, 0.3357], ["O", 0.0614, 0.646, 0.6757], ["O", 0.1329, 0.0782, 0.6721], ["Be", 0.6791, 0.7806, 0.2966], ["O", 0.8438, 0.3974, 0.7843], ["Be", 0.9013, 0.0728, 0.4494], ["Be", 0.1221, 0.3545, 0.7373], ["O", 0.7168, 0.5502, 0.6216], ["Be", 0.7252, 0.9329, 0.6573], ["Be", 0.5537, 0.9273, 0.2764], ["Be", 0.9435, 0.5479, 0.7897], ["Be", 0.3858, 0.8091, 0.5109], ["Be", 0.1998, 0.0688, 0.7269], ["O", 0.8018, 0.2651, 0.639], ["O", 0.3918, 0.1227, 0.5596], ["O", 0.902, 0.3212, 0.3442], ["Be", 0.3766, 0.0456, 0.5038], ["Be", 0.6332, 0.4501, 0.6746], ["Be", 0.4516, 0.2739, 0.5781], ["O", 0.9936, 0.8905, 0.3303], ["Be", 0.0141, 0.7484, 0.8178], ["O", 0.06, 0.1665, 0.3365], ["O", 0.4678, 0.2062, 0.2682], ["O", 0.7374, 0.785, 0.8799], ["O", 0.8992, 0.0305, 0.8356], ["Be", 0.6257, 0.7466, 0.6031], ["Be", 0.4657, 0.7502, 0.3501], ["O", 0.5006, 0.3992, 0.5412], ["Be", 0.8139, 0.5218, 0.5831], ["Be", 0.5214, 0.6031, 0.4265], ["O", 0.3053, 0.8863, 0.5183], ["Be", 0.5805, 0.8463, 0.4445], ["Be", 0.8977, 0.4368, 0.3076], ["O", 0.1115, 0.4269, 0.5012], ["O", 0.7659, 0.3915, 0.5499], ["O", 0.6139, 0.3395, 0.459], ["Be", 0.1079, 0.3714, 0.5571], ["O", 0.9457, 0.2223, 0.4286], ["O", 0.3517, 0.3225, 0.3403], ["O", 0.1614, 0.8461, 0.4003], ["Be", 0.3858, 0.6727, 0.8448], ["O", 0.0318, 0.5206, 0.2677], ["O", 0.187, 0.4164, 0.3829], ["O", 0.155, 0.0851, 0.4085], ["O", 0.6327, 0.9736, 0.2181], ["O", 0.5406, 0.7813, 0.2938], ["O", 0.2817, 0.3966, 0.761], ["O", 0.0566, 0.6383, 0.832], ["O", 0.3969, 0.0888, 0.4437], ["Be", 0.198, 0.6551, 0.6885], ["Be", 0.1533, 0.0026, 0.8239], ["Be", 0.1667, 0.8573, 0.5415], ["Be", 0.8618, 0.1461, 0.5402], ["Be", 0.191, 0.6393, 0.8446], ["O", 0.8729, 0.0578, 0.6547], ["O", 0.4497, 0.9966, 0.7627], ["Be", 0.1026, 0.9304, 0.6566], ["O", 0.0512, 0.8439, 0.5024], ["Be", 0.0136, 0.1424, 0.7993], ["Be", 0.7999, 0.9055, 0.5495], ["O", 0.7065, 0.7745, 0.6596], ["O", 0.0677, 0.2802, 0.6782], ["Be", 0.7779, 0.6603, 0.7558], ["O", 0.1743, 0.8907, 0.6059], ["O", 0.7657, 0.3194, 0.2618], ["Be", 0.3576, 0.9175, 0.8154], ["Be", 0.1416, 0.8966, 0.3342], ["O", 0.2406, 0.5316, 0.8478], ["Be", 0.4208, 0.124, 0.7868], ["O", 0.3617, 0.192, 0.7419], ["Be", 0.8762, 0.7434, 0.3558], ["Be", 0.2338, 0.7553, 0.3988], ["O", 0.9056, 0.1777, 0.2531], ["Be", 0.3337, 0.0213, 0.6086], ["O", 0.4847, 0.6201, 0.831], ["Be", 0.774, 0.0205, 0.2531], ["Be", 0.8214, 0.2759, 0.4034], ["Be", 0.7555, 0.3818, 0.4859], ["Be", 0.8676, 0.2741, 0.7724], ["O", 0.7222, 0.1741, 0.7441], ["O", 0.9552, 0.7888, 0.6615], ["Be", 0.8179, 0.2064, 0.2977], ["O", 0.6521, 0.5582, 0.7217], ["O", 0.0729, 0.0655, 0.2452], ["Be", 0.0435, 0.2849, 0.3727], ["Be", 0.9926, 0.3633, 0.4609], ["O", 0.6597, 0.1649, 0.4011], ["Be", 0.4573, 0.222, 0.685], ["O", 0.8836, 0.7373, 0.4185], ["O", 0.1447, 0.7968, 0.2886], ["Be", 0.6126, 0.6686, 0.7042], ["Be", 0.5123, 0.3907, 0.4786], ["Be", 0.2619, 0.0284, 0.4064], ["Be", 0.5493, 0.4881, 0.5939], ["Be", 0.7575, 0.2664, 0.5788], ["Be", 0.6834, 0.3044, 0.7664], ["Be", 0.8098, 0.7274, 0.6311], ["Be", 0.7175, 0.2466, 0.6875], ["O", 0.2987, 0.0171, 0.8286], ["O", 0.2285, 0.4509, 0.5975], ["O", 0.4189, 0.9421, 0.2838], ["O", 0.6104, 0.4436, 0.2832], ["O", 0.356, 0.3341, 0.8407], ["O", 0.8683, 0.9615, 0.4073], ["Be", 0.8659, 0.8682, 0.8366], ["O", 0.3323, 0.7935, 0.6909], ["Be", 0.2673, 0.5783, 0.3877], ["Be", 0.9121, 0.2123, 0.6369], ["O", 0.4459, 0.4469, 0.4387], ["O", 0.7257, 0.6922, 0.3319], ["Be", 0.011, 0.0224, 0.3756], ["O", 0.8651, 0.0267, 0.5093], ["Be", 0.3348, 0.9356, 0.7057], ["O", 0.9601, 0.65, 0.5725], ["Be", 0.3367, 0.4683, 0.8267], ["O", 0.5035, 0.603, 0.596], ["Be", 0.457, 0.3295, 0.3], ["O", 0.6936, 0.0568, 0.3112], ["Be", 0.4692, 0.7945, 0.6983], ["O", 0.8739, 0.3931, 0.4496], ["O", 0.0012, 0.2672, 0.7793], ["O", 0.8039, 0.8962, 0.2627], ["Be", 0.9317, 0.7574, 0.5414], ["Be", 0.0277, 0.748, 0.7107], ["Be", 0.288, 0.8075, 0.2998], ["Be", 0.3407, 0.5339, 0.7284], ["O", 0.566, 0.2475, 0.8115], ["O", 0.3401, 0.7837, 0.8407], ["O", 0.4276, 0.6085, 0.3806], ["O", 0.6348, 0.3183, 0.7049], ["Be", 0.3461, 0.428, 0.3843], ["Be", 0.6318, 0.9787, 0.5414], ["Be", 0.5545, 0.1954, 0.4314], ["O", 0.7183, 0.1377, 0.5438], ["O", 0.2875, 0.7122, 0.3455], ["O", 0.0145, 0.8738, 0.8409], ["O", 0.6412, 0.7433, 0.4497], ["Be", 0.3628, 0.5752, 0.5737], ["Be", 0.6411, 0.7067, 0.8313], ["O", 0.1731, 0.9067, 0.7204], ["O", 0.7583, 0.7666, 0.788], ["Be", 0.9515, 0.9314, 0.2761], ["Be", 0.2956, 0.2644, 0.7808], ["Be", 0.1714, 0.4196, 0.6528], ["Be", 0.0337, 0.8097, 0.4414], ["O", 0.1384, 0.1152, 0.7863], ["O", 0.5424, 0.882, 0.3899], ["Be", 0.0404, 0.7212, 0.6254], ["Be", 0.0248, 0.1628, 0.2761], ["Be", 0.3888, 0.0625, 0.2937], ["O", 0.5397, 0.8997, 0.4946], ["Be", 0.6202, 0.3168, 0.264], ["Be", 0.7285, 0.5646, 0.3107], ["O", 0.6071, 0.9331, 0.6945], ["O", 0.4793, 0.3394, 0.639], ["Be", 0.2273, 0.1723, 0.3537], ["H", 0.1142, 0.513, 0.2728], ["H", 0.6239, 0.0511, 0.205], ["H", 0.8126, 0.3343, 0.2271], ["H", 0.0614, 0.0638, 0.2064], ["H", 0.8337, 0.0467, 0.8554], ["H", 0.3417, 0.289, 0.8753], ["H", 0.7287, 0.7807, 0.9185], ["H", 0.55, 0.3148, 0.8304]]}, "structure_after_r2scan": {"lattice_angstrom": [[10.97, 0.0, 0.0], [-5.485, 9.5, 0.0], [0.0, 0.0, 24.613]], "sites_fractional": [["W", 0.2743, 0.7518, 0.0528], ["S", 0.9419, 0.4194, 0.9884], ["S", 0.9404, 0.4175, 0.1161], ["W", 0.4404, 0.0845, 0.0524], ["S", 0.1078, 0.7512, 0.9886], ["S", 0.1076, 0.7519, 0.1165], ["W", 0.2748, 0.2517, 0.0527], ["S", 0.9409, 0.9171, 0.9887], ["S", 0.9419, 0.9192, 0.1161], ["W", 0.4404, 0.5845, 0.0538], ["S", 0.1092, 0.2528, 0.9883], ["S", 0.1077, 0.2514, 0.116], ["W", 0.608, 0.9199, 0.0532], ["S", 0.2752, 0.5854, 0.9893], ["S", 0.2732, 0.5847, 0.1169], ["W", 0.6077, 0.4185, 0.0531], ["S", 0.2744, 0.0851, 0.9885], ["S", 0.2742, 0.0845, 0.1164], ["W", 0.7741, 0.7514, 0.0533], ["S", 0.4416, 0.4193, 0.9893], ["S", 0.4407, 0.4174, 0.1171], ["W", 0.9422, 0.0854, 0.0516], ["S", 0.6053, 0.7517, 0.9909], ["S", 0.6079, 0.753, 0.1174], ["W", 0.775, 0.252, 0.0517], ["S", 0.441, 0.9182, 0.9888], ["S", 0.4405, 0.9184, 0.1165], ["W", 0.9411, 0.5851, 0.0527], ["S", 0.6069, 0.252, 0.9887], ["S", 0.608, 0.2507, 0.1161], ["W", 0.1081, 0.9182, 0.0523], ["S", 0.7741, 0.5846, 0.9894], ["S", 0.7747, 0.5849, 0.117], ["W", 0.1078, 0.4185, 0.0525], ["S", 0.7742, 0.0844, 0.9879], ["S", 0.778, 0.0873, 0.1149], ["O", 0.901, 0.6521, 0.7593], ["O", 0.174, 0.4991, 0.7096], ["Be", 0.7786, 0.7932, 0.421], ["O", 0.2283, 0.6431, 0.4376], ["Be", 0.201, 0.5556, 0.4891], ["O", 0.8608, 0.5886, 0.3045], ["Be", 0.6118, 0.0265, 0.3647], ["Be", 0.5773, 0.0113, 0.7452], ["O", 0.635, 0.8607, 0.5749], ["Be", 0.0123, 0.6494, 0.28], ["Be", 0.0077, 0.1041, 0.6746], ["O", 0.955, 0.2186, 0.5796], ["O", 0.4502, 0.6399, 0.7213], ["O", 0.3701, 0.0348, 0.6687], ["O", 0.3223, 0.6363, 0.5292], ["O", 0.8045, 0.7641, 0.566], ["O", 0.2696, 0.0376, 0.3352], ["O", 0.0477, 0.6372, 0.6747], ["O", 0.1073, 0.0482, 0.6767], ["Be", 0.6733, 0.7861, 0.2908], ["O", 0.8298, 0.3869, 0.7863], ["Be", 0.8917, 0.0547, 0.4491], ["Be", 0.1007, 0.3323, 0.7425], ["O", 0.6899, 0.5283, 0.6227], ["Be", 0.7134, 0.9091, 0.6756], ["Be", 0.5464, 0.9256, 0.2705], ["Be", 0.9295, 0.5397, 0.7872], ["Be", 0.3632, 0.7822, 0.5054], ["Be", 0.1742, 0.0377, 0.7321], ["O", 0.776, 0.2341, 0.6414], ["O", 0.3792, 0.1003, 0.5631], ["O", 0.8499, 0.333, 0.3394], ["Be", 0.3602, 0.0195, 0.5077], ["Be", 0.6079, 0.4252, 0.6764], ["Be", 0.4332, 0.2522, 0.5805], ["O", 0.9855, 0.883, 0.3261], ["Be", 0.0295, 0.758, 0.8012], ["O", 0.0609, 0.1586, 0.3384], ["O", 0.4539, 0.1998, 0.265], ["O", 0.739, 0.7436, 0.8827], ["O", 0.8822, 0.0051, 0.8421], ["Be", 0.586, 0.7281, 0.6071], ["Be", 0.4623, 0.7441, 0.3453], ["O", 0.4731, 0.3787, 0.5444], ["Be", 0.7866, 0.4964, 0.5849], ["Be", 0.5149, 0.5979, 0.4268], ["O", 0.2843, 0.8591, 0.5221], ["Be", 0.5696, 0.839, 0.4405], ["Be", 0.8617, 0.4355, 0.294], ["O", 0.0747, 0.4154, 0.5035], ["O", 0.7384, 0.3628, 0.5535], ["O", 0.5846, 0.3132, 0.4638], ["Be", 0.0738, 0.3586, 0.5595], ["O", 0.9544, 0.209, 0.4314], ["O", 0.3503, 0.3106, 0.3428], ["O", 0.1444, 0.8264, 0.3974], ["Be", 0.3764, 0.6603, 0.8509], ["O", 0.0085, 0.5147, 0.2595], ["O", 0.1917, 0.4079, 0.3862], ["O", 0.1447, 0.0687, 0.4086], ["O", 0.6367, 0.9884, 0.2137], ["O", 0.5317, 0.7797, 0.2874], ["O", 0.2615, 0.3764, 0.7637], ["O", 0.0645, 0.6391, 0.8174], ["O", 0.3718, 0.0608, 0.4476], ["Be", 0.177, 0.639, 0.6941], ["Be", 0.1422, 0.9901, 0.8293], ["Be", 0.1424, 0.8319, 0.5389], ["Be", 0.8418, 0.1165, 0.5414], ["Be", 0.1864, 0.633, 0.8406], ["O", 0.8526, 0.0328, 0.6607], ["O", 0.4344, 0.9856, 0.7694], ["Be", 0.0577, 0.9161, 0.6429], ["O", 0.0258, 0.8077, 0.4985], ["Be", 0.994, 0.122, 0.8062], ["Be", 0.7621, 0.866, 0.5424], ["O", 0.6784, 0.7535, 0.6609], ["O", 0.0483, 0.2598, 0.6823], ["Be", 0.7554, 0.6415, 0.7559], ["O", 0.1441, 0.8763, 0.6024], ["O", 0.7451, 0.3312, 0.2459], ["Be", 0.347, 0.9096, 0.8239], ["Be", 0.1321, 0.8854, 0.331], ["O", 0.2288, 0.5206, 0.8477], ["Be", 0.4057, 0.1135, 0.7926], ["O", 0.3387, 0.1694, 0.7459], ["Be", 0.862, 0.7279, 0.3471], ["Be", 0.2202, 0.7385, 0.3955], ["O", 0.9077, 0.1889, 0.2582], ["Be", 0.3086, 0.9975, 0.6113], ["O", 0.4749, 0.6051, 0.8391], ["Be", 0.7728, 0.031, 0.2528], ["Be", 0.7724, 0.2892, 0.3946], ["Be", 0.7254, 0.3498, 0.4898], ["Be", 0.8512, 0.2607, 0.7777], ["O", 0.7065, 0.1598, 0.7491], ["O", 0.9315, 0.7726, 0.6599], ["Be", 0.8128, 0.2069, 0.3016], ["O", 0.6277, 0.5356, 0.7228], ["O", 0.0698, 0.0722, 0.2445], ["Be", 0.0675, 0.2622, 0.3856], ["Be", 0.9615, 0.3376, 0.4604], ["O", 0.6237, 0.1554, 0.3947], ["Be", 0.4289, 0.1955, 0.6883], ["O", 0.8653, 0.7167, 0.4107], ["O", 0.1393, 0.789, 0.2854], ["Be", 0.5832, 0.6407, 0.705], ["Be", 0.4919, 0.376, 0.4821], ["Be", 0.2435, 0.004, 0.408], ["Be", 0.5204, 0.4671, 0.5972], ["Be", 0.7324, 0.2367, 0.581], ["Be", 0.6681, 0.2939, 0.7693], ["Be", 0.782, 0.7054, 0.6289], ["Be", 0.6991, 0.2264, 0.6912], ["O", 0.2905, 0.0118, 0.8374], ["O", 0.1909, 0.4457, 0.6012], ["O", 0.4105, 0.9356, 0.28], ["O", 0.5857, 0.444, 0.2724], ["O", 0.3382, 0.3177, 0.8439], ["O", 0.8603, 0.9487, 0.4045], ["Be", 0.8564, 0.8431, 0.8381], ["O", 0.3129, 0.7752, 0.701], ["Be", 0.2678, 0.5704, 0.3862], ["Be", 0.8873, 0.1837, 0.6386], ["O", 0.4394, 0.443, 0.4409], ["O", 0.7113, 0.6927, 0.3256], ["Be", 0.0029, 0.0076, 0.3737], ["O", 0.8437, 0.0005, 0.5078], ["Be", 0.3097, 0.9137, 0.7151], ["O", 0.9336, 0.6231, 0.5734], ["Be", 0.3248, 0.4549, 0.8308], ["O", 0.4698, 0.5779, 0.6032], ["Be", 0.445, 0.3222, 0.297], ["O", 0.6871, 0.0562, 0.3086], ["Be", 0.4485, 0.7749, 0.7089], ["O", 0.8388, 0.3626, 0.4496], ["O", 0.9806, 0.2461, 0.7849], ["O", 0.8017, 0.9045, 0.2592], ["Be", 0.9071, 0.7277, 0.5391], ["Be", 0.0073, 0.735, 0.7095], ["Be", 0.2816, 0.7979, 0.2967], ["Be", 0.3135, 0.5131, 0.7325], ["O", 0.5522, 0.2415, 0.8146], ["O", 0.336, 0.7758, 0.8472], ["O", 0.4284, 0.6035, 0.3776], ["O", 0.6146, 0.297, 0.7071], ["Be", 0.3479, 0.4206, 0.3847], ["Be", 0.6057, 0.9545, 0.5368], ["Be", 0.5226, 0.1738, 0.4323], ["O", 0.6996, 0.113, 0.544], ["O", 0.2806, 0.7017, 0.3428], ["O", 0.0051, 0.854, 0.8387], ["O", 0.6342, 0.7387, 0.4492], ["Be", 0.3334, 0.5546, 0.5761], ["Be", 0.6316, 0.6855, 0.8353], ["O", 0.146, 0.8756, 0.7392], ["O", 0.7399, 0.7494, 0.7889], ["Be", 0.9474, 0.9341, 0.2735], ["Be", 0.2741, 0.2449, 0.7841], ["Be", 0.1406, 0.4036, 0.6572], ["Be", 0.0112, 0.7813, 0.4367], ["O", 0.1199, 0.0992, 0.7915], ["O", 0.5397, 0.8762, 0.3849], ["Be", 0.0163, 0.7013, 0.6246], ["Be", 0.0256, 0.1681, 0.2791], ["Be", 0.381, 0.0562, 0.2914], ["O", 0.5145, 0.8876, 0.488], ["Be", 0.5986, 0.3189, 0.2512], ["Be", 0.7066, 0.5681, 0.2979], ["O", 0.5915, 0.9103, 0.7075], ["O", 0.4547, 0.3132, 0.6419], ["Be", 0.2268, 0.1577, 0.3546], ["H", 0.0824, 0.4942, 0.2664], ["H", 0.6297, 0.0708, 0.2059], ["H", 0.7971, 0.3472, 0.2127], ["H", 0.0507, 0.0731, 0.2064], ["H", 0.8082, 0.0146, 0.8585], ["H", 0.3273, 0.2725, 0.8783], ["H", 0.7222, 0.7593, 0.9195], ["H", 0.5364, 0.3101, 0.8328]]}, "definitions": "The barrier for holes is the channel's valence edge less the insulator's, and that for electrons is the insulator's conduction edge less the channel's. By our own rule, the glass's valence edge passes over one filled level for every 20 anions, which in oxides usually puts it 0.2 to 0.7 eV under the highest, and with nitrogen can put it further. Its conduction edge passes over up to as many empty levels that are spread over fewer than ten atoms.", "run_times": ["r²SCAN and HSE06 on the channel in our DFT code, 2 runs (3 to 12 atoms): 22 to 28 s each on 16 vCPUs (AMD EPYC, Intel Xeon).", "melt, quench and vibrations of the glass with PET-MAD, 6 runs (152 atoms): 3,662 to 5,825 s each on 4 vCPUs (AMD EPYC).", "r²SCAN relaxation of the glass in our DFT code, 6 runs (152 atoms): 61 to 230 s each on 16 vCPUs (AMD EPYC, Intel Xeon).", "levels of the glass in our DFT code, once with HSE06 and twice with dielectric-dependent PBE0, 6 runs (152 atoms): 126 to 235 s each on 16 vCPUs (AMD EPYC, Intel Xeon).", "melt and quench of the film with PET-MAD, 16 runs (180 atoms): 1,250 to 4,261 s each on 4 vCPUs (AMD EPYC, Intel Xeon).", "relaxation of the sheet on the film with PET-MAD and D3, 16 runs (216 atoms): 903 to 1,410 s each on 4 vCPUs (AMD EPYC).", "r²SCAN+rVV10 relaxation of the stack in our DFT code, 16 runs (216 atoms): 51 to 96 s each on 16 vCPUs (AMD EPYC, Intel Xeon)."]}